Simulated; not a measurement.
{"formula": "Dy3Ga5O12", "space_group": "Ia-3d", "property": "the electronic and static permittivities, Born charges and optical vibrations at Γ", "method": {"name": "the dielectric response, starting from the crystal as relaxed in RPBE", "program": "our DFT code", "run_in": "RPBE", "as_run": ["Our DFT code calculated the response to a field and the vibrations at Γ by perturbation theory in RPBE, for the relaxed crystal."], "by_quantity": ["birefringence: RPBE, of the electrons alone, at long wavelengths; in size", "refractive index: RPBE, of the electrons alone, at long wavelengths"], "in_general": "Perturbation theory gives the electronic permittivity and, except in most magnets, the Born charges. Where it can't take the ground state's functional, another stands in. Harmonic vibrations give the ions' part. Against measurements, r²SCAN's electronic permittivity was typically 5% off (HSE06's 2%), at worst 31% high or 66% low, and the top frequency 3%. Across 120 crystals, r²SCAN's static permittivity was typically 4% off below 20, and 21% above. Our DFT code gives the electrons' response and force constants. A repeat uses VASP. Our own scripts take slopes where runs give only forces or Berry phases, impose symmetry and sum rules, find the modes, and apply Gonze and Lee's formulas.", "caveats": ["Our PAW files hold the 4f electrons of Dy in the core, as those of a trivalent ion, so its 4f moments and levels are left out unless a method treats that shell by name."]}, "notes": ["Our DFT code calculated the response to a field and the vibrations at Γ by perturbation theory in RPBE, for the relaxed crystal."], "structure": {"cell": {"a": 12.528}, "sites": [["Dy", "24c", 0.125, 0, 0.25], ["Ga", "16a", 0, 0, 0], ["Ga", "24d", 0.375, 0, 0.25], ["O", "96h", 0.0266, 0.055, 0.6507]], "relaxed_in": "RPBE", "starting_structure": "a measured one from the Crystallography Open Database"}, "values": {"electronic_permittivity": 4.18, "static_permittivity": 15.7, "refractive_index": 2.045, "birefringence": 0, "lowest_optical_vibration_at_Γ_in_cm⁻¹": 72, "highest_vibration_at_Γ_without_the_longitudinal_shift_in_cm⁻¹": 686, "highest_vibration_at_Γ_with_the_longitudinal_shift_in_cm⁻¹": 686}, "notes_on_the_results": {"notes": ["Electronic permittivity ε∞, with the ions held: 4.18. Well below the gap and above the vibrations, the mean gives a refractive index of 2.045.", "Born charges in e, as means over directions: Dy +3.84, Ga1 +3.38, Ga2 +2.80 (principal values +2.59, +2.59 and +3.20), O −2.22 (principal values −2.59, −2.09 and −1.98).", "Static permittivity, with the ions free and the cell held: 15.7. Of the 11.5 that the ions add to the mean, 4.08 comes from the vibration at 279 cm⁻¹ (kinetic energy 64% O and 26% Ga), 1.96 from that at 92 cm⁻¹ (45% Ga, 42% Dy and 13% O) and 1.31 from that at 342 cm⁻¹ (69% O and 30% Ga). The lowest vibration that adds 0.1 or more is at 72 cm⁻¹ (83% Dy and 12% Ga), and adds 0.19. The polar vibrations' mean frequency, weighted by what each adds and taken over inverse squares, is 168 cm⁻¹.", "Optical vibrations at Γ, without the longitudinal shift, run from 72 to 686 cm⁻¹, and number 237. The lowest one's kinetic energy is 83% Dy and 12% Ga, and the highest one's 89% O and 10% Ga. With the field that a long polar wave brings, the polar vibrations reach 654 cm⁻¹ at most, so the highest frequency is still the 686 of one that isn't polar."]}, "run_times": {"this_calculation": ["Our DFT code, RPBE DFPT Γ-point phonons, permittivity and Born charges with their ground state (80 atoms, 3×3×3 k-mesh, 4×4×4 k-mesh for the field's response in a reduced basis): 22 min on 32 vCPUs (AMD EPYC)."]}}